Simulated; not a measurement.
{"formula": "TaWMo6", "space_group": "P4/mmm", "property": "optical response and colour of a metal", "method": {"name": "r²SCAN", "program": "dft", "known_error": "In our tests on 21 metals, its reflectance near 633 nm missed the measured one by 4 percentage points in the median, but by 19 to 28 in copper, TiN and AuAl₂, and in an earlier test by 38 in VN."}, "notes": ["The spectrum is that of independent particles, without local fields or spin–orbit coupling. The free electrons' damping isn't calculated, but taken as 0.1 eV. The transitions between bands are smeared by 0.1 eV, and their lifetimes, which would smooth peaks and dips, are left out.", "A reflectance is a flat surface's at normal incidence, and the colour is that of its mirror reflection in daylight. They and ε are means over polarisations. The film is free-standing and has that mean ε, and the sunlight is AM1.5G. The sphere is far smaller than the wavelength, and a value for a range is a mean over photon energy.", "The lowest plasmon is taken as the first energy at which ε₁ rises through zero with an ε₂ under 2, or under 5 if that zero is sharp. The strongest peak of energy loss can lie far higher. Over 8 eV ε₁ often grazes zero, so the plasmon can be many eV wide, and another zero could have counted. Its energy hasn't been tested against measurement."], "structure": {"cell": {"a": 4.481, "c": 6.342}, "sites": [["Ta", "1a", 0, 0, 0], ["W", "1d", 0.5, 0.5, 0.5], ["Mo", "1b", 0, 0, 0.5], ["Mo", "1c", 0.5, 0.5, 0], ["Mo", "4i", 0, 0.5, 0.2525]], "relaxed_in": "r²SCAN", "starting_structure": "a calculated one from the Open Quantum Materials Database"}, "values": {"unscreened_plasma_energy_of_free_electrons_eV": 6.35, "polarisation_of_plasmon_and_onset": "none, as they are those of the mean ε", "lowest_plasmon_eV": 10.96, "interband_onset_eV": null, "reflectance_percent": {"450 nm": 59, "550 nm": 57, "633 nm": 60, "650 nm": 60}, "permittivity_at_633_nm": {"ε1": -1.2, "ε2": 28}, "interband_ε2": {"0.5 eV": 63, "0.75 eV": 31, "1 eV": 30, "1.25 eV": 31, "1.5 eV": 34, "2 eV": 27, "3 eV": 24, "5 eV": 23}, "plasmonic_quality_−ε1/ε2_at_633_nm": 0.04, "colour_CIELAB": {"L*": 81, "a*": 1, "b*": -1, "C*": 2}, "sunlight_absorbed_by_an_opaque_piece_percent": 34, "daylight_through_a_10_nm_film_percent": 16, "width_of_hyperbolic_range_eV": 0.0, "absorption_of_a_small_sphere_in_water_um2_per_um3": {"400 to 700 nm": 9.7, "700 to 1350 nm": 4.0}, "mean_interband_ε2_from_800_to_2500_nm": 34}, "ground_state": {"method": "r²SCAN", "program": "dft", "energy_above_hull_meV_per_atom": 6, "magnetic_order": "none"}, "notes_on_the_results": {"notes": ["The free electrons' plasma energy is 6.35 eV (6.3 across c and 6.4 along c). The mean ε₁ first rises through zero at 2.06 eV, but with an ε₂ of 27 that is too damped to count as a plasmon. The lowest zero that is sharp, or has little loss, is the plasmon at 10.96 eV.", "The mean ε₂ of the transitions between bands is already over 1 at 0.3 eV, the lowest energy that is looked at, so no onset is given. A clear window, in which it stays under 1 just above the plasmon, is looked for only where the plasmon lies under 5 eV.", "The absorption of a small sphere of it in water has no strong, clear peak between 0.5 and 5 eV, but rises to 22 μm² per μm³ by 5 eV. The sphere's plasmon needs ε₁ near −3.5 and a small ε₂.", "From 2.05 eV to 2.13 eV, ε₁ is negative for one polarisation and positive for another, and that is the widest of several such stretches. But to count as hyperbolic it has to be larger in size than ε₂ in both, and no such range is 0.05 eV wide. Within that stretch it comes nearest at 2.08 eV, where ε is 0.42 + 26i across c and −0.36 + 28i along c."]}, "run_times": {"this_property": ["r²SCAN single point with independent-particle optics (8 atoms, 490 k-points, 245-point k-mesh for the optics, 136 bands, k·p interpolation between the k-points): 76 s on 4 vCPUs (AMD EPYC)."]}}